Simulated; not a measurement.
{"formula": "Nb7Se12", "space_group": "C2/m", "property": "band gap", "method": {"name": "HSE06, without phonons or spin–orbit coupling", "program": "dft", "known_error": "In our tests HSE06 left no gap in two magnets that are measured to have one of about 1 eV or more."}, "notes": ["The calculation keeps the crystal's symmetry, so it could miss a gap that needs orbitals or charges to order, or atoms to pair.", "Spin–orbit coupling, which is left out, can open a gap in a partly filled 4d or 5d shell.", "The remaining notes are on the crystal's structure and ground state.", "r²SCAN+rVV10 can give a metal moments that are too large, or that the real one lacks, and can choose the wrong order."], "caution": "The crystal's structure or ground state is in some doubt; see the notes after the results.", "values": {"band_gap_eV": 0.0}, "structure": {"cell": {"a": 6, "b": 10.391, "c": 13.195, "beta": 98.68}, "sites": [["Nb", "2a", 0, 0, 0], ["Nb", "4i", 0.0837, 0, 0.252], ["Nb", "8j", 0.0841, 0.3334, 0.253], ["Se", "4i", 0.2062, 0, 0.6203], ["Se", "4i", 0.2975, 0, 0.8765], ["Se", "8j", 0.2104, 0.1692, 0.1235], ["Se", "8j", 0.2076, 0.3338, 0.6203]], "relaxed_in": "r²SCAN+rVV10", "starting_structure": "a guess, made by putting other elements into another crystal's structure, and relaxing or resizing it with learned potentials"}, "ground_state": {"method": "r²SCAN+rVV10", "program": "dft", "energy_above_hull_meV_per_atom": 11, "band_gap_eV": 0.0, "magnetic_order": "antiferromagnetic", "kind_of_order_is_decided_in_this_method": false}, "notes_on_the_results": {"notes": ["The remaining notes are on the crystal's structure and ground state.", "The magnetic order is undecided, since the lowest states are too close to rank with confidence."]}, "run_times": {"this_property": ["HSE06 single point with band energies, 2 runs (38 atoms, 9 k-points, bands at 3 k-points, spin-polarised): 17 to 30 min each on 32 vCPUs (AMD EPYC).", "PBEsol+U single point, 5 runs (38 atoms, 9 k-points, spin-polarised): 44 s to 7.4 min each on 4 vCPUs (AMD EPYC), summing to 12 min.", "PBEsol+U search for the lowest filling of the orbitals (38 atoms, 9 k-points, spin-polarised, light settings): 18 min on 16 vCPUs (AMD EPYC).", "PBEsol+U single point (38 atoms, 9 k-points, spin-polarised): 12 min on 4 vCPUs (AMD EPYC).", "Together these used 32 vCPU-hours."]}}